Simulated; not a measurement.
{"formula": "AuGe(PO4)2", "space_group": "C2/m", "property": "orbital make-up of the electronic states", "method": {"name": "r²SCAN, with Löwdin's projections of the states", "program": "our DFT code", "known_error": "In our tests on 61 crystals, our DFT code and VASP agreed within 0.05 eV on a centre and 1 point on a share nine times in ten, but another choice of orbitals often changes a share by 10 to 60% of itself, and typically moves a centre by 0.1 eV, or by 0.3 for an early metal's d and 0.7 for a metal's p."}, "notes": ["Our DFT code projects the states on free atoms' orbitals, made orthogonal by Löwdin's method, and our own script averages over energy, so counts and shares are approximate.", "A shell's centre is the mean energy of the middle 80% of its filled states, over all its element's atoms, and its marks are the means around their 10% and 90% points. Its count includes its share of the bonds, so a formally empty shell has one too.", "What a shell has below the lowest energy that is counted, as in the 2s bands of N, O and F, is left out, so its count can be short.", "Energies are from the valence-band top, and states are counted down to −12 eV, or −17 for Ge 4s. A shell may have gaps between its marks, so its centre is a mean and needn't be a level. Weight in a distant band can pull a mark far out, and the centre too.", "The shares of the highest filled and the lowest empty state are means over any states that are degenerate with them. Those within 0.3 eV can differ, since a flatter band nearby can outweigh that state.", "The rest of the states lies in shells that aren't named, such as most elements' outer s, or in no orbital, as between the atoms. Most metals' empty p shells aren't projected on, so their neighbours' counts and shares take in part of that weight.", "These states are calculated without spin–orbit coupling, which would split Au 5d.", "The remaining notes are on the crystal's structure and ground state.", "r²SCAN can choose the wrong magnetic order, or give one to a crystal that really has none."], "caution": "The crystal's structure or ground state is in some doubt; see the notes after the results.", "structure": {"cell": {"a": 7.953, "b": 5.13, "c": 7.109, "beta": 95.68}, "sites": [["Au", "2a", 0, 0, 0], ["Ge", "2c", 0, 0, 0.5], ["P", "4i", 0.3362, 0, 0.2901], ["O", "4i", 0.2218, 0, 0.4493], ["O", "4i", 0.2486, 0, 0.0906], ["O", "8j", 0.0478, 0.2553, 0.6898]], "relaxed_in": "r²SCAN", "starting_structure": "a calculated one from the Alexandria database"}, "values": {"filled_shells": {"Au 5d": {"electrons_per_atom": 9.2, "centre_eV": -2.26, "lower_mark_eV": -5.0, "upper_mark_eV": -0.5}, "Ge 4s": {"electrons_per_atom": 0.6, "centre_eV": -10.46, "lower_mark_eV": -11.7, "upper_mark_eV": -6.1}, "Ge 4p": {"electrons_per_atom": 1.0, "centre_eV": -7.39, "lower_mark_eV": -9.6, "upper_mark_eV": -3.9}, "P 3p": {"electrons_per_atom": 1.1, "centre_eV": -6.07, "lower_mark_eV": -8.5, "upper_mark_eV": -3.0}, "O 2p": {"electrons_per_atom": 5.0, "centre_eV": -3.77, "lower_mark_eV": -8.0, "upper_mark_eV": -1.1}}, "shares_within_0.3_eV_of_the_valence_band_top_percent": {"O 2p": 55, "Au 5d": 33, "P 3p": 1, "the rest": 10}, "shares_within_0.3_eV_of_the_conduction_band_bottom_percent": {"Au 5d": 49, "O 2p": 31, "P 3p": 1, "the rest": 19}, "shares_of_the_highest_filled_state_percent": {"O 2p": 78, "Au 5d": 21, "the rest": 1}, "shares_of_the_lowest_empty_state_percent": {"Au 5d": 52, "O 2p": 26, "P 3p": 2, "Ge 4s": 1, "the rest": 20}}, "ground_state": {"method": "r²SCAN", "program": "our DFT code", "energy_above_hull_meV_per_atom": 82, "magnetic_order": "antiferromagnetic"}, "notes_on_the_results": {"notes": ["The remaining notes are on the crystal's structure and ground state.", "Without a U, the gap in r²SCAN of a compound with moments on an open d shell can be several times too narrow."]}, "run_times": {"this_property": ["Our DFT code, r²SCAN single point with density of states (24 atoms, 112 k-points, 768-point k-mesh for the density of states, spin-polarised): 1.7 min on 16 vCPUs (AMD EPYC)."]}}